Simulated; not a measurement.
{"material": "Ru(0001) on MoO₂(010) (tugarinovite structure)", "family": "metal films on metallic oxides", "design": {"metal": "Ru(0001)", "substrate": "MoO2(010)"}, "interface": "Ru(0001) on MoO₂(010) (tugarinovite structure)", "metal_structure": "hcp", "model": "A clean film on a clean face, at 0 K. It is strained to a common cell with at least six of its atoms to a layer, and never to a smaller one or a multiple of that, even where the two lattices match, so it usually meets the face at many different sites. The work of adhesion is the work to part them, or twice the metal's surface energy if that is less. The contact angle follows from it by the Young–Dupré equation.", "method": "r²SCAN+rVV10 with PAW at 450 eV, in the DFT code. The learned potential PET-MAD searched for the face's reconstruction and the film's placing, and DFT relaxed the lowest that it found, with the ceramic's lower half held and the film's outer layers rigid. There is no dipole correction. Each material's crystal and surface energy, and an insulator's band edges, were calculated once beforehand, and aren't among this design's timed runs.", "check_against_measurements": {"summary": "No measurement of wetting was found for these crystals, so the values are unchecked. On insulating oxides and halides, the same method's changes were 0.73 J/m² off, against 0.84 for predicting none.", "properties": {}}, "known_limit": "There is no Hubbard U, and no spin unless the metal is a magnet, so the oxide's metal ions at the cut face may be poorly described.", "work_of_adhesion_J_per_m2": 2.31, "work_to_part_J_per_m2": 2.31, "work_to_part_before_sides_relax_J_per_m2": 4.08, "work_to_part_by_PET_MAD_J_per_m2": 1.15, "given_back_as_sides_relax_J_per_m2": {"film": 0.18, "ceramic": 1.58}, "contact_angle_degrees": 107, "metal_surface_energy_J_per_m2": 3.24, "ceramic_surface_energy_mean_of_both_faces_J_per_m2": 2.05, "first_layer_above_highest_ceramic_atom_angstrom": 1.66, "first_layer_to_nearest_ceramic_atom": {"Ru–O": {"least_angstrom": 2.0, "mean_angstrom": 2.37, "film_atoms": 13, "film_atoms_near_the_least": 9, "near_means_within_angstrom": 0.35}, "Ru–Mo": {"least_angstrom": 2.39, "mean_angstrom": 2.9, "film_atoms": 13, "film_atoms_near_the_least": 5, "near_means_within_angstrom": 0.35}}, "in_the_top_angstrom_of_a_cell_of_the_bare_face": "2 O", "area_angstrom2": 80.6, "film_principal_strains": [0.0032, -0.0183], "angle_as_laid_between_film_shortest_in_plane_bond_and_face_shortest_repeat_degrees": 16.1, "k_mesh": [3, 3, 1], "crystals": ["MoO₂ is indexed in P21/c, with a = 5.522 Å, b = 4.864 Å, c = 5.625 Å, β = 120.2°, as DFT relaxed it. It started from the Materials Project's entry mp-559140, which PET-MAD relaxed first."], "structure_relaxed_by_PET_MAD": {"cell_angstrom": [[-0.076, -9.549, 0.0], [8.4, -4.774, 0.0], [0.0, 0.0, 28.545]], "elements": ["O", "O", "O", "O", "O", "O", "Mo", "Mo", "Mo", "Mo", "Mo", "Mo", "O", "O", "O", "O", "O", "O", "O", "O", "O", "O", "O", "O", "Mo", "Mo", "Mo", "Mo", "Mo", "Mo", "O", "O", "O", "O", "O", "O", "O", "O", "O", "O", "O", "O", "Mo", "Mo", "Mo", "Mo", "Mo", "Mo", "O", "O", "O", "O", "O", "O", "O", "O", "O", "O", "O", "O", "Mo", "Mo", "Mo", "Mo", "Mo", "Mo", "O", "O", "O", "O", "O", "O", "Ru", "Ru", "Ru", "Ru", "Ru", "Ru", "Ru", "Ru", "Ru", "Ru", "Ru", "Ru", "Ru", "Ru", "Ru", "Ru", "Ru", "Ru", "Ru", "Ru", "Ru", "Ru", "Ru", "Ru", "Ru", "Ru", "Ru", "Ru", "Ru", "Ru", "Ru", "Ru", "Ru", "Ru", "Ru", "Ru", "Ru", "Ru", "Ru", "Ru", "Ru", "Ru", "Ru", "Ru", "Ru", "Ru", "Ru", "Ru", "Ru", "Ru", "Ru", "Ru"], "positions_angstrom": [[4.262, -11.894, 5.5], [1.488, -7.12, 5.5], [7.113, -7.12, 5.5], [4.842, -9.082, 5.949], [2.067, -4.307, 5.949], [7.616, -13.856, 5.949], [0.717, -8.257, 6.766], [6.342, -8.257, 6.766], [3.568, -3.482, 6.766], [4.694, -10.72, 6.934], [1.92, -5.946, 6.934], [7.545, -5.946, 6.934], [0.892, -0.58, 7.657], [6.441, -10.129, 7.657], [3.667, -5.354, 7.657], [2.376, -7.668, 7.828], [8.002, -7.668, 7.828], [5.151, -12.443, 7.828], [2.436, -2.933, 8.226], [7.986, -12.482, 8.226], [5.211, -7.707, 8.226], [3.534, -10.074, 8.269], [0.76, -5.299, 8.269], [6.385, -5.299, 8.269], [1.974, -1.298, 9.26], [7.523, -10.847, 9.26], [4.749, -6.073, 9.26], [3.581, -8.239, 9.29], [0.807, -3.465, 9.29], [6.356, -13.014, 9.29], [1.909, -9.022, 10.223], [7.534, -9.022, 10.223], [4.76, -4.247, 10.223], [3.154, -6.62, 10.324], [0.379, -1.846, 10.324], [5.928, -11.395, 10.324], [3.182, -1.851, 10.672], [0.334, -6.611, 10.676], [5.969, -6.631, 10.672], [4.723, -9.028, 10.746], [1.933, -4.24, 10.762], [7.488, -13.793, 10.737], [0.781, -8.271, 11.689], [6.42, -8.272, 11.676], [3.633, -3.486, 11.689], [4.696, -10.851, 11.774], [1.91, -6.062, 11.775], [7.565, -6.053, 11.768], [0.858, -0.514, 12.519], [6.428, -10.117, 12.613], [3.647, -5.326, 12.626], [2.438, -7.731, 12.639], [8.005, -7.725, 12.744], [5.196, -12.547, 12.644], [2.455, -2.971, 13.243], [7.968, -12.499, 13.2], [5.221, -7.763, 13.196], [3.618, -10.085, 13.248], [0.814, -5.324, 13.306], [6.44, -5.32, 13.233], [2.06, -1.285, 14.27], [7.465, -10.821, 14.159], [4.747, -6.063, 14.091], [3.553, -8.234, 14.248], [0.765, -3.465, 14.23], [6.343, -13.035, 14.288], [1.737, -8.868, 14.737], [7.264, -8.927, 14.942], [4.639, -4.277, 14.992], [2.882, -6.436, 14.905], [0.182, -1.539, 14.753], [5.549, -11.31, 14.754], [2.028, -8.667, 16.702], [2.719, -11.22, 16.51], [5.33, -11.825, 16.692], [7.878, -12.654, 16.571], [3.357, -13.696, 16.722], [5.904, -14.547, 16.464], [8.463, -15.277, 16.674], [3.974, -16.395, 16.491], [6.509, -17.096, 16.657], [9.219, -17.808, 16.755], [4.555, -18.912, 16.697], [7.246, -19.596, 16.663], [1.4, -15.594, 16.614], [8.965, -13.756, 18.76], [1.23, -11.527, 18.774], [3.817, -12.283, 18.781], [6.414, -13.032, 18.728], [1.853, -14.146, 18.774], [4.443, -14.869, 18.755], [6.987, -15.584, 18.697], [2.464, -16.698, 18.749], [5.064, -17.421, 18.73], [7.656, -18.147, 18.809], [3.178, -9.725, 18.759], [5.791, -10.453, 18.772], [8.302, -20.736, 18.728], [2.102, -8.62, 20.918], [2.731, -11.191, 20.918], [5.321, -11.926, 20.918], [7.912, -12.66, 20.918], [3.36, -13.762, 20.918], [5.95, -14.496, 20.918], [8.54, -15.231, 20.918], [3.988, -16.333, 20.918], [6.579, -17.067, 20.918], [9.169, -17.802, 20.918], [4.617, -18.904, 20.918], [7.207, -19.638, 20.918], [1.398, -15.598, 20.918], [8.985, -13.762, 23.046], [1.214, -11.558, 23.046], [3.804, -12.293, 23.046], [6.394, -13.027, 23.046], [1.842, -14.129, 23.046], [4.433, -14.864, 23.046], [7.023, -15.598, 23.046], [2.471, -16.7, 23.046], [5.061, -17.435, 23.046], [7.652, -18.169, 23.046], [3.176, -9.722, 23.046], [5.766, -10.457, 23.046], [8.28, -20.74, 23.046]]}, "structure_relaxed_by_DFT": {"cell_angstrom": [[-0.076, -9.549, 0.0], [8.4, -4.774, 0.0], [0.0, 0.0, 28.545]], "elements": ["O", "O", "O", "O", "O", "O", "Mo", "Mo", "Mo", "Mo", "Mo", "Mo", "O", "O", "O", "O", "O", "O", "O", "O", "O", "O", "O", "O", "Mo", "Mo", "Mo", "Mo", "Mo", "Mo", "O", "O", "O", "O", "O", "O", "O", "O", "O", "O", "O", "O", "Mo", "Mo", "Mo", "Mo", "Mo", "Mo", "O", "O", "O", "O", "O", "O", "O", "O", "O", "O", "O", "O", "Mo", "Mo", "Mo", "Mo", "Mo", "Mo", "O", "O", "O", "O", "O", "O", "Ru", "Ru", "Ru", "Ru", "Ru", "Ru", "Ru", "Ru", "Ru", "Ru", "Ru", "Ru", "Ru", "Ru", "Ru", "Ru", "Ru", "Ru", "Ru", "Ru", "Ru", "Ru", "Ru", "Ru", "Ru", "Ru", "Ru", "Ru", "Ru", "Ru", "Ru", "Ru", "Ru", "Ru", "Ru", "Ru", "Ru", "Ru", "Ru", "Ru", "Ru", "Ru", "Ru", "Ru", "Ru", "Ru", "Ru", "Ru", "Ru", "Ru", "Ru", "Ru"], "positions_angstrom": [[4.262, -11.894, 5.5], [1.488, -7.12, 5.5], [7.113, -7.12, 5.5], [4.842, -9.082, 5.949], [2.067, -4.307, 5.949], [7.616, -13.856, 5.949], [0.717, -8.257, 6.766], [6.342, -8.257, 6.766], [3.568, -3.482, 6.766], [4.694, -10.72, 6.934], [1.92, -5.946, 6.934], [7.545, -5.946, 6.934], [0.892, -0.58, 7.657], [6.441, -10.129, 7.657], [3.667, -5.354, 7.657], [2.376, -7.668, 7.828], [8.002, -7.668, 7.828], [5.151, -12.443, 7.828], [2.436, -2.933, 8.226], [7.986, -12.482, 8.226], [5.211, -7.707, 8.226], [3.534, -10.074, 8.269], [0.76, -5.299, 8.269], [6.385, -5.299, 8.269], [1.974, -1.298, 9.26], [7.523, -10.847, 9.26], [4.749, -6.073, 9.26], [3.581, -8.239, 9.29], [0.807, -3.465, 9.29], [6.356, -13.014, 9.29], [1.909, -9.022, 10.223], [7.534, -9.022, 10.223], [4.76, -4.247, 10.223], [3.154, -6.62, 10.324], [0.379, -1.846, 10.324], [5.928, -11.395, 10.324], [3.172, -1.84, 10.688], [0.328, -6.61, 10.686], [5.958, -6.629, 10.679], [4.71, -9.018, 10.745], [1.93, -4.228, 10.757], [7.48, -13.788, 10.731], [0.77, -8.279, 11.694], [6.408, -8.28, 11.673], [3.62, -3.482, 11.693], [4.7, -10.845, 11.777], [1.917, -6.067, 11.765], [7.562, -6.052, 11.76], [0.859, -0.509, 12.502], [6.434, -10.108, 12.588], [3.651, -5.305, 12.606], [2.46, -7.762, 12.603], [8.023, -7.751, 12.688], [5.215, -12.562, 12.626], [2.479, -2.968, 13.258], [8.008, -12.513, 13.198], [5.222, -7.755, 13.196], [3.622, -10.111, 13.245], [0.815, -5.336, 13.245], [6.443, -5.332, 13.192], [2.084, -1.308, 14.298], [7.495, -10.824, 14.151], [4.738, -6.054, 14.061], [3.573, -8.246, 14.232], [0.77, -3.491, 14.195], [6.362, -13.039, 14.23], [1.75, -8.881, 14.706], [7.259, -8.924, 14.879], [4.634, -4.255, 14.937], [2.881, -6.44, 14.857], [0.182, -1.57, 14.714], [5.592, -11.315, 14.737], [2.015, -8.651, 16.673], [2.74, -11.178, 16.548], [5.312, -11.816, 16.674], [7.886, -12.627, 16.561], [3.36, -13.682, 16.673], [5.871, -14.51, 16.394], [8.46, -15.258, 16.634], [3.949, -16.37, 16.468], [6.52, -17.066, 16.618], [9.19, -17.773, 16.671], [4.545, -18.878, 16.633], [7.206, -19.57, 16.618], [1.363, -15.59, 16.542], [8.939, -13.732, 18.724], [1.209, -11.516, 18.751], [3.786, -12.265, 18.747], [6.404, -13.014, 18.704], [1.81, -14.116, 18.707], [4.42, -14.853, 18.718], [6.964, -15.562, 18.663], [2.445, -16.663, 18.723], [5.038, -17.401, 18.679], [7.641, -18.123, 18.759], [3.169, -9.701, 18.725], [5.763, -10.427, 18.744], [8.278, -20.716, 18.701], [2.08, -8.598, 20.84], [2.709, -11.168, 20.84], [5.299, -11.903, 20.84], [7.89, -12.638, 20.84], [3.338, -13.739, 20.84], [5.928, -14.474, 20.84], [8.518, -15.208, 20.84], [3.966, -16.31, 20.84], [6.557, -17.045, 20.84], [9.147, -17.779, 20.84], [4.595, -18.881, 20.84], [7.185, -19.616, 20.84], [1.376, -15.576, 20.84], [8.963, -13.739, 22.968], [1.192, -11.536, 22.968], [3.782, -12.27, 22.968], [6.372, -13.005, 22.968], [1.82, -14.107, 22.968], [4.411, -14.841, 22.968], [7.001, -15.576, 22.968], [2.449, -16.678, 22.968], [5.039, -17.412, 22.968], [7.63, -18.146, 22.968], [3.154, -9.7, 22.968], [5.744, -10.434, 22.968], [8.258, -20.717, 22.968]]}, "run_times": ["search of a film's placings with PET-MAD (124 atoms): 201 s on 16 vCPUs (AMD EPYC).", "r²SCAN+rVV10 relaxation of a slab, 6 runs (52 to 124 atoms): 50 to 791 s each on 16 vCPUs (AMD EPYC, Intel Xeon)."]}